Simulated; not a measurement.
{"step": "Ir(acac)3* → Ir(CH3C(O)CC(CH3)O)(acac)2* + H*", "covered_by": "Al*, 8 in the cell, or 4.4 a nm²", "abbreviations": {"acac": "acetylacetonate, C5H7O2"}, "face": "Ir(211)", "about": "Part of a network of reactions for the thermal atomic layer deposition of Ir on itself. The slab was cut from the crystal at rev-vdW-DF2's lattice (a = 3.859 Å), and is 8.5 Å thick, with its lowest 50% of atoms held. It has (111) terraces three atoms wide, between (100) steps. In rev-vdW-DF2's tests of this slab with Cl, CO and an adatom, a finer k-mesh than the energies' moved an energy of adsorption by up to 0.008 eV (0.4%), a wider cell (where the site was the same) by 0.009 eV (0.5%), and more held layers by 0.02 eV (1.2%), where the percentages are of those energies' mean size.", "method": "Plane-wave PAW DFT in our DFT code. rev-vdW-DF2 made the structures and vibrations, from starts that learned potentials proposed, and r²SCAN+rVV10, optB88-vdW and RPBE are single points on those structures. optB88-vdW is close kin to rev-vdW-DF2, so their agreement shows little. RPBE has no dispersion, so it binds large fragments too weakly, to the slab and to each other. A star marks what is adsorbed. Energies are electronic, with no zero-point energy unless they say so. PET-MAD ran with D3 dispersion. The slab is Ir120, with its lowest 60 atoms held, in a cell of 1.82 nm² by 30 Å, with a dipole correction. Its k-mesh is 2×2 shifted for structures and 2×2 shifted for energies, which are extrapolated from a Gaussian smearing of 0.2 eV. Each energy had a search for lower electronic states. rev-vdW-DF2's also tested for a magnet, and the other methods have spin only where it found one. In a bond or a structure the slab's atoms are marked (s) and the layer's (l), and z is from the slab's highest atom under the layer alone. Atoms count as bonded within 1.22 times the sum of their covalent radii plus 0.1 Å, and hollows of different stacking aren't told apart. Wavenumbers are with the slab held still, so by the reduced mass the stretch of a bond to one of its atoms is too low, by up to about half where that atom is much the lighter. The layer is held still too, so the stretch of a heavy atom's bond to one of its light atoms can be several times too low. The layer serves as the surface. Its atoms stay near their places in the lowest arrangement found in which all touch the slab, and none of the slab's moves by over about 1.8 Å. Each energy is taken against that layer alone. Whatever the equation names is added to the whole layer. Whether such a layer would form, or last at a process's temperature, isn't tested here. Each reactant and product is at its lowest found, in a cell of its own with the whole layer. But Ir(acac)3* was sought by landing the free molecule, so a lower form may lie behind a barrier. A path may pass through such a form, and the values still count from the given one.", "the_layer_alone_in_rev-vdW-DF2": {"copies_by_their_bonds": {"Al to 5 Ir": 8}, "contacts_of_bonding_length_between_copies": {"Al–Al": 6}}, "search": "The learned potential PET-MAD began 18 scans and 40 guesses with the bonds half made, and refined the lowest. DFT tried 2 of its lowest paths, and a lower one may exist. Moves between sites are taken to be faster than the step.", "known_errors": ["Against 15 barriers of small molecules on Ru, Rh, Ir and NiAl, derived from measurements (three are those of functionals that match molecular beams, one of them RPBE), the mean absolute error was 0.41 eV (46% of the mean size) in rev-vdW-DF2, 0.50 (55%) in r²SCAN+rVV10, 0.35 (39%) in optB88-vdW and 0.16 (18%) in RPBE. On average rev-vdW-DF2 put the 7 from the gas 0.56 eV (77%) too low, the 5 splittings on the surface 0.29 eV (31%) too low and the 3 recombinations 0.28 eV (22%) too high. In rev-vdW-DF2, 29 differences between them of over 0.2 eV (0.87 on average) were 58% off, and 86% had the right sign. So rev-vdW-DF2 missed our pass mark (0.2 eV and 25%, with differences under 50% off and 85% right in sign). RPBE met it. Trends between faces are barely tested. No measured case had a halogen, a precursor or a large ligand, or was on Mo or a silicide.", "In all 26 whole reactions that were checked against tabulated enthalpies (of metal halides, carbonyls and RuO₄), all four methods put the way from the gaseous precursor to the film too far uphill, by a mean 1.6 to 1.9 eV a molecule (47% to 57% of the mean size). Their spread doesn't show this error, and how it's shared among the steps is unknown.", "That check is of clean faces. Among spectators only two values were checked, water's binding among O on Ru and CO's barrier to burning among O on Rh (with 0.44 of a layer, against the measured 0.5), and the mean absolute error was 0.18 eV (20% of the mean size) in rev-vdW-DF2, 0.33 (37%) in r²SCAN+rVV10, 0.18 (21%) in optB88-vdW and 0.27 (30%) in RPBE. These are too few for a pass.", "A lower arrangement may exist. A fragment that is no step's reactant has seldom had such a start.", "Of 161 random states and tops on covered faces, a search twice as long from another seed found one lower by over 0.1 eV for 29 (18%), by 1.12 eV at most, and only a higher one for 25. It found one for 1 of the 2 that had none.", "In 14 random cases with no spin in the narrower cells, VASP's r²SCAN+rVV10 gave the saddles' heights over their two ends within 0.008 eV of this program's on average (1.0% of their mean size), and 0.04 eV at worst."], "outcome": "The top is a saddle that was converged on DFT's forces, with a negative curvature along its mode. DFT relaxations from its two sides gave the structures before and after it. Those could stop at 0.05 eV/Å, so either may be a shelf and no true minimum.", "top_above_the_reactants_eV": {"covered": {"rev-vdW-DF2": 0.33, "r²SCAN+rVV10": 0.34, "optB88-vdW": 0.41, "RPBE": 0.16, "range": "0.25 eV, 81% of their mean size (0.08 eV without RPBE)"}, "clean": {"rev-vdW-DF2": 0.65, "r²SCAN+rVV10": 0.43, "optB88-vdW": 0.77, "RPBE": 1.73}}, "top_above_the_free_molecule_eV": {"covered": {"rev-vdW-DF2": -2.64, "r²SCAN+rVV10": -3.44, "optB88-vdW": -2.62, "RPBE": 1.0, "range": "4.44 eV, 183% of their mean size (0.82 eV without RPBE)", "signs": "differ, but only by RPBE's"}, "clean": {"rev-vdW-DF2": -2.57, "r²SCAN+rVV10": -3.56, "optB88-vdW": -2.55, "RPBE": 1.39}}, "rise_of_the_top_from_the_clean_face_eV": {"rev-vdW-DF2": -0.07, "r²SCAN+rVV10": 0.12, "optB88-vdW": -0.07, "RPBE": -0.4, "range": "0.52 eV, 315% of their mean size (0.19 eV without RPBE)", "signs": "differ"}, "rates": {"about": "By transition-state theory, at kT/h over the highest in free energy of the top and the two sides, with no tunnelling, diffusion or count of equivalent paths. Where two fragments meet, a constant is per site, and is to be multiplied by both coverages. The adsorbate's atoms vibrate harmonically on a rigid slab, with imaginary modes and those under 50 cm⁻¹ raised to that, which understates the entropy of what is loosely bound. They leave out the layer's own vibrations and the entropy of its arrangements. The products apart have no energy here, so no rise to them is counted.", "°C": [200, 300, 400], "forward": {"rev-vdW-DF2_zero_point_change_to_the_top_eV": -0.17, "rev-vdW-DF2_prefactor_over_the_top_at_300_°C_per_s": "5.4e+13", "log10_rate_constant_per_s": {"rev-vdW-DF2": [12.0, 12.4, 12.7], "r²SCAN+rVV10": [11.9, 12.3, 12.6], "optB88-vdW": [11.1, 11.6, 12.0], "RPBE": [13.0, 13.1, 13.1], "range": [1.9, 1.5, 1.1], "range_without_RPBE": [0.9, 0.8, 0.7]}}, "from_the_gas": {"about": "Of an ideal gas that is trapped at every collision, and then either leaves or takes this step, on 15 sites a nm².", "collisions_per_site_and_s_at_10_Pa": [3600.0, 3300.0, 3100.0], "log10_chance_per_collision": {"rev-vdW-DF2": [0.0, 0.0, 0.0], "r²SCAN+rVV10": [0.0, 0.0, 0.0], "optB88-vdW": [0.0, 0.0, 0.0], "RPBE": [-19.2, -17.7, -16.5], "range": [19.2, 17.7, 16.5], "range_without_RPBE": [0.0, 0.0, 0.0]}}}, "in_rev-vdW-DF2": {"apart": {"Ir(acac)3*": "C to 1 Al and 1 Ir; O to 1 Al (×2); C to 2 Ir; C to 1 Ir (×3); O to 1 Ir"}, "along_the_path": {"before": {"eV_against_the_top_on_the_structures_mesh": -0.08, "parting_C22–H23_Å": 1.2, "bonded": "C to 1 Ir (×3); O to 1 Al (×2); C to 2 Ir; H to 1 Ir"}, "top": {"eV_against_the_top_on_the_structures_mesh": 0.0, "parting_C22–H23_Å": 1.46, "bonded": "C to 1 Ir (×3); O to 1 Al (×2); C to 2 Ir; H to 1 Ir"}, "after": {"eV_against_the_top_on_the_structures_mesh": -0.47, "parting_C22–H23_Å": 2.44, "bonded": "C to 1 Ir (×3); O to 1 Al (×2); C to 2 Ir; H to 1 Ir"}}, "at_the_top": {"bonds_to_the_slab_Å": {"C6–Ir(s)": [2.15], "O7–Al(l)": [1.83], "C8–Ir(s)": [2.22], "C20–Ir(s)": [2.15], "O21–Al(l)": [1.8], "C22–Ir(s)": [2.2, 2.26], "H23–Ir(s)": [1.67]}, "own_bonds_Å": {"C2–C6": 1.52, "Ir1–O7": 2.06, "C6–O7": 1.5, "C6–C8": 1.51, "C8–C10": 1.45, "C10–C11": 1.5, "Ir1–O15": 2.0, "C10–O15": 1.28, "C16–C20": 1.52, "Ir1–O21": 2.07, "C20–O21": 1.49, "C20–C22": 1.51, "C22–C24": 1.47, "C24–C25": 1.5, "Ir1–O29": 2.01, "C24–O29": 1.28, "C30–C34": 1.5, "Ir1–O35": 2.0, "C34–O35": 1.29, "C34–C36": 1.4, "C36–C38": 1.4, "C38–C39": 1.5, "Ir1–O43": 2.01, "C38–O43": 1.28}, "bader_charge_e": -1.48, "bader_charges_e": {"Ir1": 1.53, "C2": 0.03, "C6": 0.26, "O7": -1.18, "C8": -0.1, "C10": 0.74, "C11": 0.01, "O15": -1.07, "C16": 0.02, "C20": 0.27, "O21": -1.25, "C22": -0.2, "C24": 0.75, "C25": -0.01, "O29": -1.06, "C30": 0.03, "C34": 0.72, "O35": -1.05, "C36": -0.05, "C38": 0.73, "C39": 0.02, "O43": -1.06}, "work_function_eV": {"the_layer_alone": 4.86, "with_it": 3.66}, "wavenumbers_cm-1": "632i 28 43 50 67 68 78 80 85 90 93 105 139 159 173 175 179 195 205 206 221 225 235 240 246 249 259 277 281 291 301 305 314 335 342 395 407 430 459 467 473 490 496 536 565 572 606 609 644 647 653 663 667 680 693 723 727 763 776 833 843 913 927 931 944 950 973 989 990 1004 1008 1013 1015 1018 1018 1020 1049 1053 1128 1135 1186 1192 1230 1265 1324 1336 1342 1343 1349 1351 1356 1365 1390 1391 1397 1400 1405 1408 1413 1415 1419 1421 1422 1426 1454 1474 1520 1527 1879 2785 2873 2918 2925 2955 2956 2956 2958 2960 2995 2996 2998 3009 3011 3013 3020 3023 3053 3056 3109", "structure_Å": "Ir1 0.00 0.00 3.62; C2 -2.05 -3.16 3.17; H3 -2.07 -2.70 4.17; H4 -3.03 -3.62 2.96; H5 -1.29 -3.95 3.15; C6 -1.76 -2.10 2.11; O7 -0.38 -1.56 2.33; C8 -2.78 -0.99 2.06; H9 -3.79 -1.42 1.94; C10 -2.86 0.13 2.97; C11 -4.17 0.82 3.19; H12 -4.56 0.52 4.18; H13 -4.89 0.55 2.41; H14 -4.04 1.91 3.19; O15 -1.91 0.61 3.69; C16 2.10 2.66 2.52; H17 1.33 3.44 2.55; H18 3.06 3.15 2.24; H19 2.21 2.24 3.54; C20 1.73 1.57 1.53; O21 0.37 1.09 1.91; C22 2.67 0.39 1.47; H23 3.95 1.02 1.76; C24 2.77 -0.54 2.61; C25 3.91 -1.49 2.82; H26 4.26 -1.40 3.86; H27 3.57 -2.52 2.66; H28 4.77 -1.30 2.14; O29 1.92 -0.62 3.56; C30 -0.56 -1.96 7.37; H31 -0.52 -1.60 8.41; H32 -1.56 -2.39 7.17; H33 0.17 -2.76 7.23; C34 -0.30 -0.85 6.38; O35 -0.34 -1.24 5.16; C36 -0.04 0.45 6.84; H37 -0.06 0.60 7.92; C38 0.25 1.58 6.06; C39 0.48 2.91 6.71; H40 -0.29 3.62 6.37; H41 1.45 3.32 6.41; H42 0.44 2.85 7.81; O43 0.36 1.61 4.78; Ir(s) -1.77 -2.84 0.09; Al(l) 0.04 -1.05 0.62; Ir(s) -2.40 -0.16 0.03; Ir(s) 1.77 2.09 -0.56; Al(l) -0.73 1.64 0.59; Ir(s) 2.31 -0.62 -0.45; Ir(s) 4.33 1.14 0.13"}}, "notes": ["Ir(acac)3* is taken as it lands from the gas, with no full bond from its Ir to the slab. A form with one may be much lower, and may be the one in which it lands on another face.", "In RPBE the reactant lies above the free molecule at this structure, so barriers and rates from that state mean little there."], "run_times": ["a search for a fragment's layers with the learned potential PET-MAD (160 atoms): 3,839 s on 16 vCPUs (AMD EPYC).", "anneals by molecular dynamics, and relaxations with a learned potential, and not DFT (128 atoms): 118 s on one shared H100.", "relaxations with a learned potential, and not DFT (128 atoms): 1 s on one shared H100.", "rev-vdW-DF2 relaxation of a slab in our DFT code, 4 runs (128 atoms): 188 to 213 s each on 16 vCPUs (AMD EPYC).", "rev-vdW-DF2 single point on a slab in our DFT code, with a search for lower electronic states, 3 runs (128 atoms): 159 to 1,469 s each on 16 vCPUs (AMD EPYC, Intel Xeon).", "a search for a fragment's poses with the learned potential PET-MAD (171 atoms): 4,416 s on 16 vCPUs (Intel Xeon).", "a search for a step's saddles with the learned potential PET-MAD (171 atoms): 1,497 s on 16 vCPUs (AMD EPYC).", "rev-vdW-DF2 search for a saddle and its ends in our DFT code, with the learned potential PET-MAD choosing the steps (171 atoms): 2,627 s on 16 vCPUs (AMD EPYC).", "r²SCAN+rVV10 single point on a slab in our DFT code, with a search for lower electronic states, 2 runs (128 to 171 atoms): 345 to 882 s each on 16 vCPUs (AMD EPYC, Intel Xeon).", "optB88-vdW single point on a slab in our DFT code, with a search for lower electronic states, 2 runs (128 to 171 atoms): 97 to 175 s each on 16 vCPUs (AMD EPYC, Intel Xeon).", "RPBE single point on a slab in our DFT code, with a search for lower electronic states, 2 runs (128 to 171 atoms): 95 to 187 s each on 16 vCPUs (AMD EPYC, Intel Xeon).", "a run of our DFT code that needed more memory (171 atoms): 2,541 s on 16 vCPUs (Intel Xeon).", "rev-vdW-DF2 single point on a slab in our DFT code, with a search for lower electronic states (171 atoms): 362 s on 32 vCPUs (AMD EPYC).", "rev-vdW-DF2 force constants of an adsorbate by finite differences in our DFT code, 8 runs (171 atoms): 1,740 to 5,817 s each on 16 vCPUs (AMD EPYC, Intel Xeon)."]}